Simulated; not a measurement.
{"film": "amorphous Ga–Zn oxide (Ga:Zn = 2:1)", "defect": "an oxygen vacancy", "method": "Plane-wave PAW DFT in VASP 6.6.1, with the potentials In_d, Ga_d_GW, Zn, O and H, at 450 eV, in a periodic amorphous cell of about 72 metal atoms, made self-consistent at the one k-point (¼, ¼, ¼). Each run begins with a rough one in PBEsol, which in a charged cell gives a BRMIX warning, as it starts from neutral atoms. Every run is a single point at a structure that r²SCAN relaxed in our DFT code, in a cell that a learned potential had quenched. A defect's structure is a minimum from a search about one site. It needn't be the lowest there, nor its charge the stable one. The cell has one defect for about 100 O, and a uniform background cancels any charge. Its O are matched to the perfect film's by the least movement, which also names any vacant site, and a distance from the defect is from the nearest of that site and its H. r²SCAN and LAK are meta-GGAs, and HSE06 is a screened hybrid. A shift is a core electron's binding energy, as XPS sees it, less its element's mean in the perfect cell. An initial-state shift has no hole, and is that of the depth of r²SCAN's 1s level, for the metals too. A shift with the hole comes from the cost in total energy of taking an electron from one atom's O 1s, In 3d, Ga 2p or Zn 2p shell and out of the cell, while the valence electrons relax, without spin, and the atoms and the other core electrons are held. That cost less the 1s level's depth is set against its mean over eight O, or two atoms of that metal, drawn at random from the perfect cell, and the difference is added to the initial-state shift. A defect's cell is aligned with the perfect one on the levels of the half of the atoms that lie furthest from the defect. The atoms described are any hydroxyl's O, the nearest metal to any H on metal and, where electrons are trapped, the nearby metal or pair of metals whose spheres gain most s electrons in r²SCAN. Beside an H, those must also match the metals that hold the electrons in our DFT code. If that leaves no O or no metal, the most changed one is added, which is that within 4 Å whose 1s level the defect moves most, up or down. In, Ga and Zn count as bonded to O within 2.65, 2.35 and 2.5 Å, and to H within 2.45, 2.2 and 2.25, and H to O within 1.3.", "film's_making": "The film is modelled by 8 cubic, periodic and stoichiometric cells of 168 atoms, with no surface and no hydrogen of their own. A learned potential cooled each from a melt, at 10 K/ps from 1,900 to 700 K, at no pressure. r²SCAN relaxed the cells to zero pressure, though a cube keeps a shear stress of about 1 GPa, and aged them: it put a vacancy (neutral, and +2) or a proton at each O, or a hydride beside each metal atom, relaxed, undid that and relaxed again, and kept any form that was over 0.04 eV lower with no O–O or metal–metal bond. A wider search can still find lower ones. A sputtered or ALD film isn't made so, and its structure may differ.", "known_errors": "An initial-state shift can have the wrong sign beside a defect: in our first 450 or so defects, r²SCAN's hole added 0.4 to 1.0 eV at a hydroxyl, and took 0.3 to 1.0 eV from a metal with trapped electrons, 0.2 ± 0.1 from a hydride's metal and 0.1 ± 0.2 from an O beside a vacancy. Beside a charged defect that was alone, with no free carriers, the shifts would be roughly 0.2 eV higher for each positive charge and lower for each negative one, which can be 100% of them, and that isn't added. The few drawn atoms leave the zero of the shifts with a hole unsure by about 0.04 eV, or 8% of a shift of 0.5 eV. In five defects' cells, a cutoff of 600 eV or four k-points moved r²SCAN's shifts by at most 0.01 eV, or 2% of their mean size. Between gases, such shifts were within about 5% of those of PySCF with all electrons, though each metal had only two or three gases. No larger cell was tried, and no second code has repeated a film.", "lab_check": "Against hydroxyls' measured O 1s shifts in eight crystalline hydroxides and oxyhydroxides, r²SCAN's were 14% (0.16 eV) off on average, mostly too small, which passes our bar of 25%. LAK's and HSE06's were 12% off. In amorphous InGaZnO₄, ZnGa₂O₄ and ZnAl₂O₄, seven separations of O 1s from a metal's line, less the same in that metal's own oxide, were 92% (0.23 eV) off in r²SCAN, which misses that bar, though the sources themselves scatter by 0.1 to 0.3 eV. The shifts of metal–metal bonds in GaSe and InSe had the right sign and were 33% too small, but are too few for a test. No shift at a vacancy or a hydride was checked.", "series": "XPS shifts: oxygen vacancies in amorphous Ga–Zn oxide (Ga:Zn = 2:1)", "cell": {"name": "cell 5, site 164", "atoms_with_no_defect": "Ga48 Zn24 O96", "side_Å": 12.79, "film's_density_g/cm³": 5.08}, "charge": "+2", "metals_about_the_vacant_site_in_the_perfect_film": "Ga2Zn", "atoms_within_4_Å_of_the_defect_or_described_below,_by_their_numbers_in_this_cell,_xyz_in_Å": "the vacant site: 0.00 0.00 0.00; Ga 15: -1.11 1.49 -0.92; Zn 70: -1.33 -1.37 0.90; O 93: -2.00 -0.30 -0.76; O 127: 0.41 -2.16 0.70; Ga 21: 1.95 -1.23 1.07; O 85: 0.23 2.53 -0.24; O 150: 2.27 0.57 1.11; Zn 52: 1.11 2.11 1.46; O 72: -0.01 -1.62 -2.40; O 136: -2.39 0.02 1.92; Ga 46: -1.51 -0.65 -2.61; O 130: -1.08 1.16 -2.70; O 117: 0.15 1.11 3.00; O 125: -2.53 2.12 0.01; Zn 57: 0.22 -3.14 -1.14; Ga 44: -3.47 0.53 0.43; O 116: 3.12 -1.83 -0.24; Ga 42: -1.70 1.23 3.14; O 110: 3.08 1.50 -1.77; Zn 60: 3.70 -0.28 -1.33; O 157: -2.82 -2.64 0.95; O 144: 2.39 -1.25 2.93", "about_this_form": ["The film doesn't go back once this defect is undone, so its changes include a lasting rearrangement."], "atoms": [{"line": "O 1s of atom 144", "is": "the most changed O within 4 Å", "neighbours_(and_how_many_O_each_metal_has)": "Ga at 1.85 Å (4 O), Ga at 1.87 Å (4 O), Ga at 1.92 Å (4 O)", "from_the_defect_Å": 3.99, "in_the_perfect_film": "Ga at 1.82 Å (4 O), Ga at 1.97 Å (5 O), Ga at 2.11 Å (5 O), Ga at 2.24 Å (5 O)", "moved_from_there_Å": 1.18, "initial-state_shift_in_r²SCAN_eV": 0.42, "of_which_the_change_from_the_perfect_film_eV": 0.78, "shift_with_the_hole_eV": {"r²SCAN": 0.48, "LAK": 0.49, "HSE06": 0.52}}, {"line": "Ga 2p of atom 15", "is": "the most changed metal within 4 Å", "neighbours": "O at 1.81, 1.81, 1.82 and 2.00 Å; nearest metal Ga at 2.76 Å", "from_the_defect_Å": 2.07, "in_the_perfect_film": "O at 1.81, 1.82, 1.83 and 1.87 Å; nearest metal Zn at 2.93 Å", "moved_from_there_Å": 0.48, "initial-state_shift_in_r²SCAN_eV": 0.41, "of_which_the_change_from_the_perfect_film_eV": 0.59, "shift_with_the_hole_eV": {"r²SCAN": 0.41, "LAK": 0.43, "HSE06": 0.45}}], "other_atoms_within_4_Å": {"columns": "the atom (and its neighbours), its distance from the defect in Å, its initial-state shift in r²SCAN, and the change in that from the perfect film, in eV", "rows": ["Zn 70 (4 O, was 5 O) 2.11 0.45 0.26", "O 93 (Ga3Zn, was Ga2Zn2) 2.16 0.73 0.76", "O 127 (GaZn3) 2.31 0.52 0.45", "Ga 21 (4 O) 2.54 0.15 -0.19", "O 85 (Ga2Zn) 2.55 0.26 0.36", "O 150 (Ga2Zn, was Ga3Zn) 2.59 -0.14 -0.56", "Zn 52 (4 O, was 5 O) 2.79 0.08 0.21", "O 72 (Ga2Zn) 2.90 -0.20 0.14", "O 136 (Ga2Zn, was Ga3Zn) 3.06 0.21 -0.04", "Ga 46 (4 O) 3.09 0.14 0.34", "O 130 (Ga2Zn) 3.13 0.11 0.08", "O 117 (Ga2Zn) 3.21 0.44 0.50", "O 125 (Ga3) 3.31 0.08 -0.02", "Zn 57 (4 O) 3.35 0.11 0.04", "Ga 44 (5 O) 3.54 0.34 0.23", "O 116 (Ga2Zn) 3.62 0.25 -0.25", "Ga 42 (4 O) 3.78 0.26 0.04", "O 110 (Ga2Zn) 3.86 -0.78 -0.41", "Zn 60 (4 O) 3.95 0.09 -0.16", "O 157 (Ga2Zn2) 3.98 -0.40 -0.01"]}, "initial-state_shifts_in_r²SCAN_of_the_cell's_95_O": {"mean_change_from_the_perfect_film_of_the_13_within_4_Å_eV": 0.14, "greatest_eV": {"here": 0.93, "at_the_same_sites_in_the_perfect_film": 0.9}, "number_over_+0.8_eV": {"here": 2, "at_the_same_sites_in_the_perfect_film": 1}}, "rough_addition_to_the_shifts_beside_the_defect_if_it_were_alone,_with_no_background_or_free_carriers,_as_a_point_charge_in_the_film's_calculated_static_permittivity_eV": 0.51, "mean_seconds_for_one_hole_on_16_vCPUs,_with_the_last_two_starting_from_r²SCAN's_orbitals": {"the start in PBEsol": 270, "r²SCAN": 320, "LAK": 357, "HSE06": 2789}, "run_times": ["r²SCAN ground state, with core levels and field gradients, in VASP, 2 runs (167 to 168 atoms): 621 to 681 s each on 16 vCPUs (AMD EPYC).", "single points with a core hole in r²SCAN, then LAK, then HSE06, in VASP, 2 runs (167 atoms): 2,667 to 4,806 s each on 16 vCPUs (AMD EPYC).", "LAK ground state, with core levels and field gradients, in VASP (167 atoms): 719 s on 16 vCPUs (AMD EPYC).", "HSE06 ground state, with core levels and field gradients, in VASP (167 atoms): 1,872 s on 16 vCPUs (Intel Xeon)."]}